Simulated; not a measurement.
{"formula": "HfZrN2", "space_group": "R-3m", "property": "surface energy and work function", "of": {"face": "(0 0 0 1)", "termination": "half a plane of Zr, with N at 1.38 Å beneath it as cut"}, "method": {"name": "r²SCAN on a slab", "program": "dft", "known_error": "In our r²SCAN tests, work functions were 0.2 eV too low on average and up to 0.7 (37 faces of 16 crystals), and five elements' mean surface energies within 21% of measurement; compounds' are untested."}, "notes": ["The surface stress is rough: in our test on one face of a metal, it went from 0.8 to 1.9 N/m with the mesh and the thickness.", "The cut leaves half of one plane on each side, and a face that ends in a whole plane can have very different values.", "The cut breaks 33.5 Hf–Zr (3.23 Å), 33.5 Zr–N (2.31 Å) and 22.3 Zr–Zr (3.22 Å) bonds per nm², for the two new faces together.", "The slab is bare and stoichiometric. A learned potential (PET-OMat) chose its cut and starting positions, from which r²SCAN relaxed it. A reconstruction may have been missed, and no other thickness was tried.", "The values leave out spin–orbit coupling."], "structure": {"cell": {"a": 3.216, "c": 15.854}, "sites": [["Hf", "3a", 0, 0, 0], ["Zr", "3b", 0, 0, 0.5], ["N", "6c", 0, 0, 0.2538]], "relaxed_in": "r²SCAN", "starting_structure": "a calculated one from the Materials Project", "slab": {"atoms": 24, "thickness_A": 15.9, "surface_cell": {"a": 3.22, "b": 5.57, "gamma": 90.0}}}, "values": {"surface_energy_J_per_m2": 2.84, "work_function_eV": 3.86, "tensile_surface_stress_averaged_over_directions_N_per_m": 1.1, "outer_atoms_move_out_from_slab_middle_A": {"Zr": -0.22}}, "ground_state": {"method": "r²SCAN", "program": "dft", "energy_above_hull_meV_per_atom": 50, "magnetic_order": "none"}, "notes_on_the_results": {"notes": ["Another cut of this face gives 3.01 J/m².", "The remaining notes are on the crystal's structure and ground state.", "The crystal lies 50 meV per atom above another structure of this formula, one from Alexandria in space group P6_3/mmc."]}, "run_times": {"this_property": ["The learned potential PET-OMat, first guess at the structure, which DFT may not use (4 atoms): 9 s on 4 vCPUs (Intel Xeon).", "The learned potential PET-OMat, screening and relaxations of candidate slabs, 3 runs (at most 112 atoms): from 26 s (1 face) to 95 s (13 faces) on 16 vCPUs, summing to 2.6 min.", "r²SCAN relaxation in a fixed cell (28 atoms, 72 k-points, cell with vacuum, 6 steps): 4 s on one H100 GPU.", "r²SCAN single point (28 atoms, 153 k-points, cell with vacuum): 47 s on 16 vCPUs (Intel Xeon).", "r²SCAN single point (4 atoms, 4,437 k-points): 50 s on 4 vCPUs (Intel Xeon 6975P-C).", "r²SCAN relaxation in a fixed cell, 5 runs (cell with vacuum): from 30 s (24 atoms, 84 k-points, 6 steps) to 2.2 min (48 atoms, 42 k-points, 6 steps) on 16 vCPUs (AMD EPYC), summing to 5.7 min.", "r²SCAN single point, 8 runs: from 19 s (24 atoms, 170 k-points, cell with vacuum) to 2.3 min (48 atoms, 90 k-points, cell with vacuum) on 16 vCPUs (AMD EPYC), summing to 6.4 min.", "r²SCAN single point (4 atoms, 4,080 k-points): 80 s on 4 vCPUs (AMD EPYC).", "Together these used 4.3 vCPU-hours and 4 s of an H100.", "These runs were for 6 cuts of its faces together."]}}